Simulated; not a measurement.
{"formula": "RbLuZnS3", "space_group": "Cmcm", "property": "electric field gradients and quadrupole couplings", "method": {"name": "r²SCAN+rVV10", "program": "dft", "known_error": "In our tests on 74 crystals, 83 quadrupole couplings of various elements lay typically 10% from the measured ones, and within 25% four times in five, though small ones can be far off."}, "notes": ["The gradients are for atoms at rest. Vzz is the tensor's principal value of largest size. A coupling is the size of eQVzz/h, for the isotope's tabulated quadrupole moment Q (Stone, IAEA, INDC(NDS)-0833, 2021). A site's number counts its element's sites in the structure's order.", "Spin–orbit coupling is left out, which can move the gradients at and beside Lu. In our tests it moved some heavy elements' by next to nothing, and Bi's in Bi₂Se₃ by over half.", "The remaining notes are on the crystal's structure and ground state.", "The gap in r²SCAN+rVV10 is typically 20 to 30% too narrow, by our tests."], "structure": {"cell": {"a": 3.905, "b": 14.523, "c": 10.3}, "sites": [["Rb", "4c", 0, 0.2591, 0.25], ["Lu", "4a", 0, 0, 0], ["Zn", "4c", 0, 0.5407, 0.25], ["S", "4c", 0, 0.9443, 0.25], ["S", "8f", 0, 0.3799, 0.5578]], "relaxed_in": "r²SCAN+rVV10", "starting_structure": "a calculated one from the Open Quantum Materials Database"}, "values": {"sites": {"Rb": {"Vzz_1e21_V_per_m2": 2.62, "asymmetry": 0.26, "isotope": "87Rb", "quadrupole_coupling_size_MHz": 8.46, "highest_NQR_line_MHz": 4.28}, "Lu": {"Vzz_1e21_V_per_m2": 9.72, "asymmetry": 0.32, "isotope": "175Lu", "quadrupole_coupling_size_MHz": 820, "highest_NQR_line_MHz": 174}, "Zn": {"Vzz_1e21_V_per_m2": -4.39, "asymmetry": 0.15, "Vzz_axis": "along c", "isotope": "67Zn", "quadrupole_coupling_size_MHz": 13.0, "highest_NQR_line_MHz": 3.87}, "S1": {"Vzz_1e21_V_per_m2": 4.74, "asymmetry": 0.43, "isotope": "33S", "quadrupole_coupling_size_MHz": 7.95, "highest_NQR_line_MHz": 4.1}, "S2": {"Vzz_1e21_V_per_m2": 6.62, "asymmetry": 0.06, "isotope": "33S", "quadrupole_coupling_size_MHz": 11.1, "highest_NQR_line_MHz": 5.56}}}, "ground_state": {"method": "r²SCAN+rVV10", "program": "dft", "energy_above_hull_meV_per_atom": 2, "magnetic_order": "none"}, "run_times": {"this_property": ["r²SCAN+rVV10 single point with electric field gradients (12 atoms, 144 k-points): 26 s on 4 vCPUs (Intel Xeon)."]}}